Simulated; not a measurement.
{"formula": "Ta4Nb2C3P3", "space_group": "C2/c", "property": "orbital make-up of the electronic states", "method": {"name": "r²SCAN, with Löwdin's projections of the states", "program": "our DFT code", "known_error": "In our tests on 61 crystals, our DFT code and VASP agreed within 0.05 eV on a centre and 1 point on a share nine times in ten, but another choice of orbitals often changes a share by 10 to 60% of itself, and typically moves a centre by 0.1 eV, or by 0.3 for an early metal's d and 0.7 for a metal's p."}, "notes": ["Our DFT code projects the states on free atoms' orbitals, made orthogonal by Löwdin's method, and our own script averages over energy, so counts and shares are approximate.", "A shell's centre is the mean energy of the middle 80% of its filled states, over all its element's atoms, and its marks are the means around their 10% and 90% points. Its count includes its share of the bonds, so a formally empty shell has one too.", "Energies are from the Fermi level, and states are counted down to −17 eV. A shell may have gaps between its marks, so its centre is a mean and needn't be a level. Weight in a distant band can pull a mark far out, and the centre too.", "Densities of states are of both spins, and are converged to about 5%, except beside narrow peaks and in dips. Those at the Fermi level are averaged over about 0.1 eV, so beside a steep edge they take in its tail.", "The rest of the states lies in shells that aren't named, such as most elements' outer s, or in no orbital, as between the atoms. Most metals' empty p shells aren't projected on, so their neighbours' counts and shares take in part of that weight.", "These states are calculated without spin–orbit coupling, which would split Ta 5d."], "values": {"filled_shells": {"Ta 5d": {"electrons_per_atom": 3.9, "centre_eV": -4.38, "lower_mark_eV": null, "upper_mark_eV": -1.1}, "Nb 4d": {"electrons_per_atom": 4.2, "centre_eV": -4.05, "lower_mark_eV": null, "upper_mark_eV": -0.9}, "C 2p": {"electrons_per_atom": 3.3, "centre_eV": -5.19, "lower_mark_eV": -7.1, "upper_mark_eV": -3.3}, "P 3p": {"electrons_per_atom": 3.7, "centre_eV": -4.58, "lower_mark_eV": -7.0, "upper_mark_eV": -2.1}}, "states_at_the_fermi_level_per_eV_per_atom": 0.3, "mean_states_per_eV_per_atom_in_ranges_from_the_fermi_level": {"−1.5 to 0 eV": 0.22, "−0.3 to 0 eV": 0.29, "0 to 0.3 eV": 0.32, "0 to 1.5 eV": 0.48}, "shares_at_the_fermi_level_percent": {"Ta 5d": 47, "Nb 4d": 31, "P 3p": 11, "C 2p": 7, "the rest": 5}, "states_at_the_fermi_level_per_eV_per_atom_of_its_element": {"Ta 5d": 0.43, "Nb 4d": 0.56, "C 2p": 0.083, "P 3p": 0.13}}, "structure": {"cell": {"a": 9.901, "b": 5.716, "c": 11.947, "beta": 106.03}, "sites": [["Ta", "8f", 0.1164, 0.0868, 0.0994], ["Ta", "8f", 0.2187, 0.0816, 0.4005], ["Nb", "8f", 0.0483, 0.4186, 0.9006], ["C", "4c", 0.25, 0.25, 0], ["C", "8f", 0.0855, 0.2435, 0.5], ["P", "4e", 0, 0.9166, 0.25], ["P", "8f", 0.1668, 0.4167, 0.2505]], "relaxed_in": "r²SCAN", "starting_structure": "a calculated one from the Open Quantum Materials Database"}, "ground_state": {"method": "r²SCAN", "program": "our DFT code", "energy_above_hull_meV_per_atom": 26, "magnetic_order": "none"}, "notes_on_the_results": {"notes": ["Part of Ta 5d lies far down, among the s bands, which pull its lower mark down to −10.0 eV, so that isn't given as a value.", "Part of Nb 4d lies far down, among the s bands, which pull its lower mark down to −9.5 eV, so that isn't given as a value.", "Within 1.5 eV of the Fermi level the density of states, per eV and atom and averaged over about 0.1 eV, is highest (0.72) at the upper end of that range. Within 1.5 eV of the Fermi level it is lowest (0.14) at −1.15 eV."]}, "run_times": {"this_property": ["Our DFT code, r²SCAN single point with density of states (24 atoms, 147 k-points, 1,176-point k-mesh for the density of states): 69 s on 16 vCPUs (AMD EPYC)."]}}